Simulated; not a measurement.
{"material": "amorphous Ge₄₀Se₆₀", "family": "selector and phase-change alloys", "design": {"base": "Ge", "second": "Se", "second_percent": 60, "third": null, "third_percent": 0, "fourth": null, "fourth_percent": 0}, "nominal_atomic_percent": {"Ge": 40.0, "Se": 60.0}, "method": "One cell of this glass, which learned potentials quenched from the melt and DFT then relaxed. One cell's values scatter about the glass's. The melts were cooled under a load, which was chosen to bring six trial glasses near their measured densities. So fast a quench leaves more disorder than a real glass has, and the composition may really crystallise or unmix. VASP then calculated the cells in r²SCAN+rVV10 at one k-point, without spin. A cell counts as relaxed if no force is over 0.15 eV/Å. A learned potential proposes how the ions follow a strain or a field, and directions in which it slides are pinned. That can leave one cell's modulus a fifth too high. The moduli are Voigt's averages, an upper bound. Neighbours are counted within 0.4 Å of the sum of their covalent radii but not across four-membered rings, and their means are over the atoms. The mean bond length averages each kind of bond's median. The formation energy is from the elements' crystals and molecules, whose runs had their own cutoff and k-meshes, with no correction. The electrons' responses are plain r²SCAN's. The spectrum is of independent electrons on a finer mesh, with the empty bands raised by HSE06's shift. Tauc's line is fitted where α is 100,000 to 400,000 per cm. The index is at 1550 nm, from that spectrum alone. The index leaves out the defects' absorption, below the Tauc gap or under 0.25 eV in r²SCAN. A nearly gapless cell's index can be a fifth from the others'.", "check_against_measurements": {"summary": "Against measurements on chalcogenide films and glasses, this method's mean error, and its root-mean-square error in a change, were: density 3% low and 4% (32 cases, and 1 with no value); Young's modulus 14% low and 20% (32 cases); index 7% high and 11% (18 cases); dielectric constant κ 4% high and 24% (8 cases, and 2 with no value); Tauc gap 22% low and 29% (27 cases). Over amorphous materials of all sorts, they were 1% high and 2% for 50 bond lengths, and 1% high and 13% for 53 coordination numbers. Between like materials the Tauc gap did no better than predicting no change. There were too few cases to judge dielectric constant κ. No formation energy or thermal conductivity was compared.", "properties": {"density": {"bar": "met", "least_change_taken_as_resolved": "10%"}, "Young's modulus": {"bar": "missed, with an error in a change of 20%, against a bar of 13% and 44% for predicting no change", "least_change_taken_as_resolved": "22%"}, "refractive index": {"bar": "missed, with an error in a change of 11%, against a bar of 3.5% and 22% for predicting no change", "least_change_taken_as_resolved": "13%"}, "mean bond length": {"bar": "missed, with an error in a change of 2.7% among films, against a bar of 2% and 22% for predicting no change", "least_change_taken_as_resolved": "4%"}, "mean coordination number": {"bar": "missed, with an error in a change of 13% (15% among films), against a bar of 10% and 69% for predicting no change", "least_change_taken_as_resolved": "17%"}}, "failed": {"Tauc gap, between like materials": "an error in a change of 29%, against a bar of 9% and 24% for predicting no change"}}, "atoms_in_the_cell": {"Ge": 40, "Se": 60}, "density_g_per_cm3": 4.52, "youngs_modulus_gpa": 20.519, "mean_coordination": 2.76, "mean_bond_length_angstrom": 2.407, "formation_energy_ev_per_atom": -0.178, "bulk_modulus_gpa": 16.525, "shear_modulus_gpa": 7.935, "failures": [], "structure_from_the_learned_potential": {"cubic_cell_side_angstrom": 14.08, "positions_angstrom": {"Ge": [[12.033, 8.454, 1.814], [8.548, 8.401, 2.377], [1.978, 3.574, 11.418], [10.398, 0.639, 0.646], [0.014, 4.648, 8.648], [8.948, 7.556, 7.78], [6.708, 0.246, 10.911], [0.456, 9.007, 7.534], [7.013, 10.14, 5.22], [10.026, 13.748, 6.147], [8.741, 13.627, 12.296], [1.065, 7.469, 10.836], [7.418, 11.723, 1.388], [2.9, 2.503, 9.207], [6.704, 10.918, 11.923], [9.146, 1.601, 3.958], [0.82, 12.292, 12.299], [12.767, 5.078, 12.132], [11.742, 6.934, 5.447], [6.251, 13.153, 3.313], [7.178, 7.329, 10.231], [12.028, 11.169, 13.574], [1.986, 5.528, 13.948], [2.943, 12.579, 3.294], [5.911, 2.869, 5.085], [3.299, 13.823, 11.167], [10.094, 4.618, 0.664], [13.852, 13.615, 1.865], [11.093, 6.196, 2.35], [3.298, 9.533, 5.315], [9.11, 2.514, 7.276], [6.745, 2.04, 9.179], [11.695, 9.595, 4.833], [3.695, 4.386, 2.737], [2.542, 1.637, 1.794], [4.185, 6.921, 12.262], [12.331, 12.012, 7.608], [11.831, 0.625, 9.209], [7.118, 6.274, 13.841], [1.741, 5.744, 5.059]], "Se": [[13.892, 13.527, 8.383], [3.506, 0.186, 8.865], [6.751, 6.699, 7.994], [11.378, 1.869, 6.964], [5.025, 7.034, 0.481], [0.396, 11.677, 0.545], [8.026, 0.184, 0.442], [5.663, 4.999, 3.791], [13.059, 11.319, 11.292], [4.441, 13.385, 4.901], [2.209, 6.212, 2.381], [10.291, 10.026, 2.544], [2.765, 2.554, 3.98], [8.717, 3.421, 9.397], [1.252, 0.54, 12.051], [10.248, 12.706, 8.538], [1.369, 10.672, 6.153], [13.651, 5.228, 0.22], [3.556, 7.255, 5.749], [0.008, 6.85, 6.57], [10.787, 2.633, 1.902], [8.72, 8.006, 0.021], [1.437, 3.032, 7.395], [12.828, 7.038, 10.723], [5.553, 11.381, 13.919], [12.403, 8.734, 13.627], [2.96, 11.523, 11.609], [9.077, 11.265, 12.225], [11.962, 12.43, 5.305], [6.805, 1.489, 3.069], [5.165, 10.247, 6.666], [10.908, 0.595, 12.41], [0.222, 1.729, 1.15], [9.114, 6.545, 3.676], [13.606, 3.191, 10.916], [10.46, 4.627, 12.396], [3.874, 3.232, 0.643], [4.994, 0.889, 12.417], [10.586, 5.917, 7.341], [12.386, 5.064, 3.969], [6.988, 5.426, 11.618], [1.834, 9.182, 9.41], [2.159, 5.59, 9.818], [12.298, 9.641, 8.014], [6.145, 12.219, 9.979], [3.256, 10.216, 3.008], [8.505, 3.674, 5.263], [9.015, 9.494, 6.38], [13.692, 9.115, 3.3], [0.772, 13.247, 3.993], [7.763, 4.278, 0.848], [11.494, 13.303, 2.229], [5.035, 3.626, 8.814], [8.011, 12.253, 4.792], [1.982, 8.147, 12.91], [6.431, 9.225, 3.043], [9.304, 8.301, 10.035], [5.555, 8.908, 11.025], [3.517, 13.62, 1.228], [7.474, 0.753, 7.281]]}}, "structure_relaxed_by_dft": {"cubic_cell_side_angstrom": 14.108, "positions_angstrom": {"Ge": [[11.987, 8.472, 1.649], [8.529, 8.464, 2.464], [2.013, 3.621, 11.424], [10.573, 0.737, 0.644], [14.065, 4.429, 8.579], [8.835, 7.534, 7.734], [6.868, 0.026, 10.988], [0.286, 9.06, 7.54], [6.979, 10.182, 5.301], [9.987, 13.821, 6.072], [9.021, 13.712, 12.256], [1.042, 7.373, 10.696], [7.519, 11.721, 1.42], [2.916, 2.332, 9.354], [7.203, 10.422, 11.932], [9.219, 1.725, 4.033], [0.906, 12.369, 12.536], [12.758, 5.075, 12.109], [11.657, 6.963, 5.339], [6.298, 13.221, 3.363], [6.829, 7.26, 10.089], [11.932, 11.37, 13.601], [1.891, 5.535, 14.006], [2.991, 12.765, 3.434], [5.91, 2.904, 5.076], [3.485, 13.723, 11.385], [10.099, 4.645, 0.579], [13.945, 13.708, 1.963], [11.064, 6.231, 2.222], [3.241, 9.68, 5.412], [9.048, 2.565, 7.337], [6.762, 1.897, 9.339], [11.983, 9.549, 4.735], [3.707, 4.46, 2.718], [2.635, 1.671, 1.772], [4.144, 6.602, 12.145], [12.22, 12.032, 7.629], [11.638, 0.643, 9.237], [7.08, 6.374, 13.844], [1.788, 5.847, 5.09]], "Se": [[13.713, 13.633, 8.429], [3.625, 0.047, 9.065], [6.72, 6.478, 7.83], [11.324, 1.941, 7.006], [4.973, 7.086, 0.388], [0.478, 11.755, 0.738], [8.271, 0.133, 0.407], [5.673, 5.064, 3.795], [13.168, 11.534, 11.417], [4.517, 13.556, 5.025], [2.163, 6.274, 2.422], [10.356, 10.039, 2.676], [2.77, 2.61, 3.952], [8.693, 3.389, 9.489], [1.49, 0.566, 12.247], [10.081, 12.757, 8.418], [1.167, 10.708, 6.101], [13.554, 5.244, 0.197], [3.577, 7.393, 5.695], [14.057, 6.914, 6.501], [10.9, 2.748, 1.866], [8.706, 8.118, 0.094], [1.413, 2.702, 7.538], [12.825, 6.983, 10.637], [5.902, 11.334, 13.89], [12.24, 8.898, 13.504], [3.006, 11.456, 11.869], [9.587, 11.475, 11.984], [11.906, 12.441, 5.314], [6.913, 1.527, 3.086], [5.135, 10.347, 6.776], [11.128, 0.833, 12.45], [0.289, 1.77, 1.168], [9.132, 6.545, 3.652], [13.661, 3.174, 10.904], [10.427, 4.745, 12.34], [3.952, 3.283, 0.624], [5.221, 0.73, 12.576], [10.63, 6.033, 7.368], [12.358, 5.101, 3.886], [7.001, 5.434, 11.639], [1.755, 9.172, 9.349], [2.106, 5.498, 9.618], [12.204, 9.711, 8.204], [6.362, 12.037, 10.102], [3.254, 10.408, 3.128], [8.436, 3.782, 5.356], [9.027, 9.399, 6.25], [13.774, 8.988, 3.065], [0.848, 13.525, 4.111], [7.766, 4.366, 0.821], [11.587, 13.476, 2.335], [5.039, 3.503, 9.034], [8.015, 12.299, 4.91], [1.956, 7.949, 12.806], [6.395, 9.267, 3.126], [8.916, 8.405, 9.964], [4.99, 8.531, 10.757], [3.646, 13.668, 1.33], [7.429, 0.788, 7.301]]}}, "run_times": ["melt and quench on a learned NEP in LAMMPS, and an anneal on PET-MAD-S 1.6, 6 runs (100 atoms): 774 to 871 s each on 4 vCPUs (AMD EPYC, Intel Xeon).", "r²SCAN+rVV10 relaxation in VASP, 6 runs (100 atoms): 410 to 1,213 s each on 16 vCPUs (AMD EPYC, Intel Xeon).", "r²SCAN response to a field in VASP, 4 runs (100 atoms): 909 to 3,490 s each on 16 vCPUs (AMD EPYC, Intel Xeon).", "r²SCAN+rVV10 force constants in VASP, 4 runs (100 atoms): 427 to 742 s each on 16 vCPUs (AMD EPYC, Intel Xeon).", "r²SCAN+rVV10 elastic constants in VASP, 6 runs (100 atoms): 644 to 2,364 s each on 16 vCPUs (AMD EPYC, Intel Xeon).", "HSE06 levels in VASP, 4 runs (100 atoms): 181 to 262 s each on 16 vCPUs (AMD EPYC, Intel Xeon).", "r²SCAN optical spectrum in VASP, 4 runs (100 atoms): 479 to 641 s each on 16 vCPUs (AMD EPYC, Intel Xeon)."]}